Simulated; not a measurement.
{"formula": "K2YBiTe4", "space_group": "P2/m", "property": "band gap under pressure", "method": {"name": "r²SCAN+rVV10, from cells of slightly less and more volume with the shape and atoms relaxed, at 0 K", "program": "dft", "known_error": "In our tests of r²SCAN on nine mostly stiff crystals without moments, the gap's dE/d ln V was on average 1.0 eV from the measured one and its dE/dP 7 meV per GPa, though a soft crystal's error per GPa can be many times that."}, "notes": ["The slopes leave out spin–orbit coupling, which can change them.", "The remaining notes are on the crystal's structure and ground state.", "Without spin–orbit coupling, the gap in r²SCAN+rVV10 of a compound of Pb, Bi or Po can be far wider than the real one, as it is in PbTe and Bi₂Te₃.", "With spin–orbit coupling a gap in r²SCAN+rVV10 is usually too narrow, so it needn't be nearer the real one than the gap without."], "values": {"gap_slope_with_pressure_meV_per_GPa": 43.1, "gap_slope_with_log_volume_eV": -1.33, "least_direct_gap_slope_with_log_volume_eV": -1.82, "hydrostatic_bulk_modulus_GPa": 30.7}, "structure": {"cell": {"a": 7.836, "b": 4.496, "c": 8.513, "beta": 107.65}, "sites": [["K", "1a", 0, 0, 0], ["K", "1e", 0.5, 0.5, 0], ["Y", "1f", 0, 0.5, 0.5], ["Bi", "1g", 0.5, 0, 0.5], ["Te", "2m", 0.2335, 0, 0.7118], ["Te", "2n", 0.2576, 0.5, 0.286]], "relaxed_in": "r²SCAN+rVV10", "starting_structure": "a calculated one from the Alexandria database"}, "ground_state": {"method": "r²SCAN+rVV10", "program": "dft", "energy_above_hull_meV_per_atom": 4, "band_gap_eV": 1.93, "band_gap_with_spin_orbit_eV": 1.24, "magnetic_order": "none"}, "notes_on_the_results": {"notes": ["With 2% less and more volume (steps of 0.02 in ln V), and the shape and atoms relaxed, the pressure changes by +0.64 and −0.59 GPa, which is a bulk modulus of 30.7 GPa. Each 1% of volume changes a by 0.28%, b by 0.30% and c by 0.42%, and the angles too.", "The r²SCAN+rVV10 gap changes by +27 meV when squeezed and by −26 meV when stretched, so dE/d ln V is −1.33 eV and dE/dP is 43.1 meV per GPa.", "The least direct gap changes by +35 meV when squeezed and by −38 meV when stretched, so its dE/d ln V is −1.82 eV and its dE/dP is 59.1 meV per GPa."]}, "run_times": {"this_property": ["r²SCAN+rVV10 relaxation in a fixed cell, 7 runs (8 atoms, 140 k-points): from 9 s (1 step) to 26 s (4 steps) on 16 vCPUs (Intel Xeon), summing to 1.8 min.", "r²SCAN+rVV10 single point with band energies, 3 runs (8 atoms, 32 k-points, bands at 61 k-points): 8 to 9 s each on 16 vCPUs (Intel Xeon), summing to 25 s.", "Together these used 35 vCPU-minutes."]}}